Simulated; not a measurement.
{"material": "Mg₂Cu on α-Ga₂O₃(0001)", "family": "contacts to zinc oxide and gallium oxide", "design": {"semiconductor": "alpha-Ga2O3", "face": "(0001)", "contact": "Mg2Cu"}, "name": "Mg₂Cu on α-Ga₂O₃(0001)", "semiconductor": "alpha-Ga2O3", "semiconductor_face": "(0001)", "contact": "Mg2Cu", "contact_structure": "relaxed from COD 1525235", "contact_space_group": "Fddd", "spin": "none, so any magnetic order is left out", "terminating_element": null, "segregated_element": null, "method": "Periodic cells of alternating semiconductor and contact, each with two interfaces and its own orientation of the contact, which takes the strain. The learned potential PET-MAD chose each cell's endings and arrangement. Our DFT code then relaxed all but the semiconductor's middle in r²SCAN (PAW, 480 eV). A barrier joins r²SCAN's Fermi level to the bulk's HSE06 band edges through the electrostatic potential in that middle, with spin–orbit coupling in the valence edge. It and the interface energy are means of the cell's two interfaces. The interface energy is against the bulk semiconductor and the strained contact, whose strain energy is the learned potential's, at the chemical potentials given, which are in the middle of any range that is left free, and against the pure element for any added atoms. That with no reservoir has each cell at the potentials that favour it least, of those that the two crystals allow. A relaxation has settled once its forces are under 0.12 eV/Å and the next step promises under 0.03 eV, or once they are under 0.35 eV/Å and two steps have gained under 0.03 eV.", "check_against_measurements": {"summary": "This method failed its comparison with measurements on such contacts. Against published electron barriers of 28 contacts on ZnO and β-Ga₂O₃, it was 0.57 eV off (root mean square), and 0.28 eV too low on average. The difference between two contacts was 0.75 eV off, which is worse than the 0.25 eV of predicting none, as it makes barriers vary with the metal far more than measured ones do. Compounds and interface energies are unchecked. That comparison came before the search was made to favour stoichiometric faces, and a rerun of most of its cases was still worse than predicting none. The calculated gaps of ZnO and β-Ga₂O₃ are only 2.50 and 4.19 eV, against a measured 3.35 (as quoted in Allen's thesis, University of Canterbury, 2008) and 4.88 (as quoted by Mock et al., Physical Review B 96, 245205, 2017), so hole barriers are probably too low. So these values are this method's, and aren't known to be a real contact's.", "properties": {}}, "notes": ["every interface is clean and at 0 K; the search lets the outer 3 to 4 Å of each crystal mix, which for a reactive metal can take up most or all of the contact, as that may be only 11 Å thick", "the search is short and can miss the lowest arrangement, and the barriers have no image lowering or band bending", "the k-mesh is shifted to leave out the zone's centre, so states at a band's very edge aren't sampled; a negative barrier means that the Fermi level lies in the band, and its size is rough", "VASP supplied the band edges' small steps from the k-mesh to the true extrema, and the spin–orbit shift", "in choosing the cells, any more or less O than a stoichiometric face has was priced at whichever end of the semiconductor's range of chemical potentials favours it least"], "caution": "Some of these results are doubtful; see the notes after them.", "electron_barrier_eV": -0.75, "hole_barrier_eV": 5.37, "hse06_band_gap_eV": 4.62, "interface_energy_J_per_m2": -5.23, "interface_energy_with_no_reservoir_J_per_m2": -2.22, "values_are": "means over the cells", "cells_without_a_result": 0, "barrier_standard_error_eV": 0.27, "barrier_standard_error_is": "from the 0.27 eV by which such a contact's cells usually scatter", "chemical_potentials_against_the_elements_eV": {"Ga": -2.59, "O": -1.72, "Mg": -0.07, "Cu": -0.15}, "cells": [{"contact_face": "(001)", "contact_strains_percent": [-3.5, -4.6], "area_angstrom2": 43.0, "formula": "Cu8Ga38Mg25O66", "electron_barrier_eV": -0.75, "hole_barrier_eV": 5.37, "interface_energy_J_per_m2": -5.23, "k_mesh": [6, 4, 1], "largest_force_eV_per_angstrom": 0.059, "relaxation_settled": true, "thickest_mixed_layer_angstrom": 1.4, "contact_atoms": 33, "contact_atoms_over_3.6_angstrom_from_the_semiconductors": 16, "structure_from_the_learned_potential": {"lattice_angstrom": [[4.984, 0.0, 0.0], [0.0, 8.633, 0.0], [-1.651, -0.697, 34.888]], "species": ["Mg", "Mg", "Mg", "Mg", "Mg", "Mg", "O", "O", "O", "O", "O", "O", "Mg", "Mg", "Ga", "Mg", "Ga", "Ga", "O", "O", "O", "O", "O", "O", "Ga", "Ga", "Ga", "Ga", "O", "O", "O", "O", "O", "O", "Ga", "Ga", "Ga", "Ga", "O", "O", "O", "O", "O", "O", "Ga", "Ga", "Ga", "Ga", "O", "O", "O", "O", "O", "O", "Ga", "Ga", "Ga", "Ga", "O", "O", "O", "O", "O", "O", "Ga", "Ga", "Ga", "Ga", "O", "O", "O", "O", "O", "O", "Ga", "Ga", "Ga", "Ga", "O", "O", "O", "O", "O", "O", "Ga", "Ga", "Ga", "Ga", "O", "O", "O", "O", "O", "O", "Ga", "Ga", "Ga", "Ga", "O", "O", "O", "O", "O", "O", "Ga", "Ga", "Ga", "Mg", "Mg", "Mg", "O", "O", "O", "O", "O", "O", "Mg", "Mg", "Mg", "Mg", "Mg", "Cu", "Cu", "Cu", "Cu", "Mg", "Mg", "Mg", "Mg", "Mg", "Mg", "Mg", "Mg", "Cu", "Cu", "Cu", "Cu"], "cartesian_positions_angstrom": [[2.458, 4.264, -14.477], [4.934, 8.618, -14.49], [2.456, 1.408, -12.942], [4.925, 5.716, -12.857], [2.479, 7.188, -12.815], [0.008, 2.859, -12.805], [0.928, 7.021, -11.55], [3.388, 2.696, -11.5], [3.357, 5.936, -11.472], [0.61, 4.234, -11.456], [3.117, 8.616, -11.455], [0.882, 1.582, -11.435], [2.469, 4.319, -10.885], [4.979, 8.57, -10.866], [2.475, 1.419, -10.326], [4.973, 5.746, -10.305], [2.487, 7.144, -10.081], [4.974, 2.896, -10.06], [1.612, 0.05, -9.19], [4.225, 7.206, -9.157], [4.071, 1.392, -9.156], [1.737, 2.828, -9.146], [4.104, 4.368, -9.134], [1.612, 5.675, -9.136], [4.966, 8.626, -8.077], [2.501, 4.322, -8.069], [0.008, 5.753, -7.597], [2.485, 1.453, -7.537], [0.747, 1.326, -6.816], [0.762, 7.31, -6.808], [0.965, 4.311, -6.807], [3.445, 0.004, -6.801], [3.268, 5.645, -6.796], [3.254, 2.998, -6.784], [0.0, 2.883, -5.903], [2.489, 7.19, -5.913], [4.982, -0.005, -5.255], [2.494, 4.318, -5.257], [1.746, 8.512, -4.546], [4.217, 1.572, -4.544], [1.514, 2.864, -4.544], [4.24, 4.194, -4.538], [1.722, 5.891, -4.545], [4.003, 7.18, -4.541], [2.492, 1.439, -3.657], [0.0, 5.755, -3.657], [0.0, 2.878, -3.064], [2.492, 7.194, -3.064], [0.757, 4.445, -2.24], [3.249, 2.75, -2.24], [0.979, 1.439, -2.24], [3.249, 0.128, -2.24], [0.757, 7.066, -2.24], [3.471, 5.755, -2.24], [2.492, 4.316, -1.417], [0.0, 0.0, -1.417], [2.492, 1.439, -0.823], [0.0, 5.755, -0.823], [4.228, 1.311, 0.0], [1.736, 3.006, 0.0], [4.005, 4.316, 0.0], [1.736, 5.627, 0.0], [4.228, 7.322, 0.0], [1.513, 8.633, 0.0], [0.0, 2.878, 0.823], [2.492, 7.194, 0.823], [2.492, 4.316, 1.417], [4.984, 8.633, 1.417], [3.249, 5.884, 2.24], [0.757, 4.188, 2.24], [3.471, 2.878, 2.24], [0.757, 1.567, 2.24], [3.249, 8.505, 2.24], [0.979, 7.194, 2.24], [0.0, 5.755, 3.064], [2.492, 1.439, 3.064], [0.0, 2.878, 3.657], [2.492, 7.194, 3.657], [1.726, 2.741, 4.533], [4.24, 4.44, 4.528], [1.511, 5.765, 4.53], [4.22, 7.06, 4.543], [1.741, 0.122, 4.538], [3.998, 1.452, 4.525], [2.494, 4.314, 5.228], [4.978, 8.645, 5.251], [0.008, 5.741, 5.911], [2.479, 1.443, 5.919], [3.246, 5.624, 6.768], [3.441, -0.004, 6.791], [0.945, 4.29, 6.794], [0.777, 7.291, 6.811], [0.749, 1.328, 6.804], [3.286, 2.954, 6.809], [2.512, 7.174, 7.586], [0.005, 2.866, 7.74], [2.482, 4.272, 7.982], [4.974, -0.003, 8.036], [4.004, 7.24, 9.065], [4.078, 4.193, 9.117], [1.522, 2.932, 9.125], [1.69, 5.781, 9.139], [1.557, 8.574, 9.193], [4.277, 1.431, 9.204], [2.519, 1.466, 9.99], [4.921, 5.721, 9.987], [2.43, 7.171, 10.424], [2.42, 4.365, 10.567], [4.869, 2.859, 10.649], [4.896, 0.065, 10.766], [3.459, 5.838, 11.277], [3.049, 0.076, 11.306], [3.044, 2.724, 11.348], [0.819, 7.118, 11.461], [0.723, 4.396, 11.518], [0.613, 1.43, 12.041], [4.8, 5.77, 12.744], [1.725, 3.008, 12.786], [1.787, 8.488, 12.81], [4.439, 1.438, 13.747], [2.122, 5.735, 14.598], [3.313, 3.544, 14.978], [0.744, 7.869, 15.057], [0.747, 3.588, 15.099], [3.326, 7.932, 14.969], [4.554, 5.735, 16.019], [2.019, 1.412, 15.757], [4.509, 2.862, 17.395], [2.039, 7.194, 17.41], [2.047, 4.284, 17.433], [4.541, 8.618, 17.385], [2.037, 1.425, 18.812], [4.531, 5.734, 18.951], [4.528, 1.434, 19.758], [2.042, 5.748, 19.788], [3.281, 3.571, 19.803], [0.795, 7.897, 19.774]]}, "structure_relaxed_in_r2scan": {"lattice_angstrom": [[4.984, 0.0, 0.0], [0.0, 8.633, 0.0], [-1.664, -0.696, 34.901]], "species": ["Mg", "Mg", "Mg", "Mg", "Mg", "Mg", "O", "O", "O", "O", "O", "O", "Mg", "Mg", "Ga", "Mg", "Ga", "Ga", "O", "O", "O", "O", "O", "O", "Ga", "Ga", "Ga", "Ga", "O", "O", "O", "O", "O", "O", "Ga", "Ga", "Ga", "Ga", "O", "O", "O", "O", "O", "O", "Ga", "Ga", "Ga", "Ga", "O", "O", "O", "O", "O", "O", "Ga", "Ga", "Ga", "Ga", "O", "O", "O", "O", "O", "O", "Ga", "Ga", "Ga", "Ga", "O", "O", "O", "O", "O", "O", "Ga", "Ga", "Ga", "Ga", "O", "O", "O", "O", "O", "O", "Ga", "Ga", "Ga", "Ga", "O", "O", "O", "O", "O", "O", "Ga", "Ga", "Ga", "Ga", "O", "O", "O", "O", "O", "O", "Ga", "Ga", "Ga", "Mg", "Mg", "Mg", "O", "O", "O", "O", "O", "O", "Mg", "Mg", "Mg", "Mg", "Mg", "Cu", "Cu", "Cu", "Cu", "Mg", "Mg", "Mg", "Mg", "Mg", "Mg", "Mg", "Mg", "Cu", "Cu", "Cu", "Cu"], "cartesian_positions_angstrom": [[2.478, 4.258, -14.536], [4.944, 8.616, -14.533], [2.486, 1.412, -12.967], [4.941, 5.714, -12.89], [2.484, 7.193, -12.843], [0.017, 2.864, -12.833], [0.948, 7.007, -11.53], [3.41, 2.678, -11.456], [3.363, 5.945, -11.469], [0.606, 4.224, -11.435], [3.112, 8.604, -11.41], [0.886, 1.593, -11.413], [2.475, 4.317, -10.939], [4.989, 8.566, -10.896], [2.471, 1.414, -10.319], [4.972, 5.741, -10.315], [2.484, 7.138, -10.098], [4.97, 2.894, -10.07], [1.597, 0.043, -9.184], [4.218, 7.192, -9.136], [4.057, 1.396, -9.121], [1.729, 2.818, -9.122], [4.102, 4.37, -9.12], [1.604, 5.677, -9.122], [4.962, 8.624, -8.084], [2.494, 4.32, -8.081], [0.0, 5.754, -7.624], [2.487, 1.457, -7.542], [0.752, 1.317, -6.788], [0.75, 7.308, -6.786], [0.964, 4.322, -6.788], [3.445, 0.009, -6.776], [3.267, 5.637, -6.776], [3.245, 3.002, -6.756], [0.002, 2.886, -5.914], [2.485, 7.188, -5.926], [4.98, -0.004, -5.27], [2.495, 4.32, -5.274], [1.739, 8.506, -4.511], [4.224, 1.573, -4.508], [1.51, 2.872, -4.511], [4.236, 4.189, -4.504], [1.73, 5.89, -4.511], [3.999, 7.186, -4.507], [2.492, 1.439, -3.657], [0.0, 5.755, -3.657], [0.0, 2.878, -3.064], [2.492, 7.194, -3.064], [0.757, 4.445, -2.24], [3.249, 2.75, -2.24], [0.979, 1.439, -2.24], [3.249, 0.128, -2.24], [0.757, 7.066, -2.24], [3.471, 5.755, -2.24], [2.492, 4.316, -1.417], [0.0, 0.0, -1.417], [2.492, 1.439, -0.823], [0.0, 5.755, -0.823], [4.228, 1.311, 0.0], [1.736, 3.006, 0.0], [4.005, 4.316, 0.0], [1.736, 5.627, 0.0], [4.228, 7.322, 0.0], [1.513, 8.633, 0.0], [0.0, 2.878, 0.823], [2.492, 7.194, 0.823], [2.492, 4.316, 1.417], [4.984, 8.633, 1.417], [3.249, 5.884, 2.24], [0.757, 4.188, 2.24], [3.471, 2.878, 2.24], [0.757, 1.567, 2.24], [3.249, 8.505, 2.24], [0.979, 7.194, 2.24], [0.0, 5.755, 3.064], [2.492, 1.439, 3.064], [0.0, 2.878, 3.657], [2.492, 7.194, 3.657], [1.731, 2.74, 4.506], [4.235, 4.444, 4.498], [1.506, 5.759, 4.5], [4.224, 7.06, 4.51], [1.736, 0.128, 4.509], [3.995, 1.446, 4.498], [2.493, 4.314, 5.241], [4.976, 8.643, 5.264], [0.007, 5.741, 5.923], [2.475, 1.443, 5.933], [3.236, 5.629, 6.742], [3.44, -0.01, 6.772], [0.946, 4.285, 6.774], [0.777, 7.302, 6.783], [0.738, 1.333, 6.788], [3.286, 2.965, 6.788], [2.506, 7.174, 7.603], [0.0, 2.871, 7.762], [2.482, 4.279, 7.984], [4.97, -0.005, 8.042], [4.011, 7.236, 9.056], [4.08, 4.201, 9.1], [1.521, 2.935, 9.104], [1.701, 5.783, 9.111], [1.567, 8.575, 9.164], [4.267, 1.434, 9.185], [2.51, 1.467, 10.0], [4.939, 5.716, 10.038], [2.433, 7.168, 10.428], [2.423, 4.37, 10.564], [4.868, 2.851, 10.669], [4.889, 0.063, 10.773], [3.451, 5.84, 11.28], [3.04, 0.074, 11.288], [3.037, 2.73, 11.322], [0.804, 7.099, 11.403], [0.708, 4.42, 11.47], [0.636, 1.438, 11.99], [4.797, 5.759, 12.79], [1.767, 2.988, 12.815], [1.818, 8.512, 12.835], [4.5, 1.438, 13.838], [2.128, 5.734, 14.607], [3.322, 3.544, 14.985], [0.748, 7.865, 15.045], [0.749, 3.592, 15.092], [3.332, 7.934, 14.986], [4.561, 5.736, 16.019], [2.023, 1.415, 15.766], [4.515, 2.859, 17.396], [2.043, 7.191, 17.414], [2.059, 4.279, 17.429], [4.553, 8.608, 17.388], [2.039, 1.417, 18.792], [4.528, 5.73, 18.921], [4.527, 1.428, 19.74], [2.038, 5.745, 19.765], [3.287, 3.567, 19.806], [0.794, 7.891, 19.785]]}}], "notes_on_the_results": {"notes": ["in cell 1 one or more of the contact's atoms have at least four O neighbours, as in their oxide, which the mixed layer's thickness can miss; the barrier is that of this reacted interface", "in cell 1 the two interfaces together hold much more O than the semiconductor's formula gives, as the search could add and remove atoms; a real contact with less O to draw on could have another barrier", "at electron barriers under 0.27 eV the Fermi level is inside r²SCAN's own conduction band, whose electrons may hold the barrier up", "a negative interface energy may mean that the two crystals gain by reacting, or may come from where a free chemical potential was put in its range. The barrier is that of the arrangements found, and another search could give a different one", "the search could add or remove atoms at the chemical potentials given, as if from a reservoir, and the interface energy includes what that gained; had the two crystals been their only source, with pure elements left over, the same cells would give −2.22 J/m², or less if those elements reacted in turn"]}, "run_times": ["structure search with the learned potential PET-MAD (137 atoms): 503 s on 16 vCPUs (Intel Xeon).", "r²SCAN relaxation in our DFT code (137 atoms): 246 s on 16 vCPUs (AMD EPYC).", "r²SCAN single point in our DFT code (137 atoms): 511 s on 16 vCPUs (AMD EPYC)."]}